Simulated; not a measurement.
{"formula": "PbAc2NiO6", "space_group": "C2/m", "property": "relaxed structure and formation energy", "method": {"name": "r²SCAN+U (U = 2.4 eV on Ni)", "program": "dft", "known_error": "On oxides and halides with a U in our tests, it missed measured formation enthalpies by 0.03 eV per atom and volumes by 1% on average."}, "notes": ["A learned potential took the relaxation's first steps, and DFT finished it. No distortion of lower symmetry was looked for, except any that an order of spins or orbitals brings, so the crystal may be unstable against one.", "The values with spin–orbit coupling rest on a further run, with no atom moved and the spins started along c. All the others leave it out. In our tests on four compounds of Pb, formation energies lay 0.12 eV per atom below measured enthalpies on average without the coupling, and 0.03 below with it.", "The hull is built from a list of measured and predicted phases of these elements, in the same method. Most of those were relaxed by a learned potential and then loosely by DFT, which in a few left the potential's cell as it was.", "The energies of the metals with a U, and of O₂, F₂ and Cl₂, each have a shift that is fitted to measured formation enthalpies.", "A label such as O1 counts that element's sites, in the structure's order.", "The formation energy is relative to fcc Pb, Ni's fitted energy, fcc Ac and O₂'s fitted energy.", "Our list of phases has no other structure of this formula, so none was compared.", "Actinium has no stable isotope, so this crystal is radioactive.", "Its gap is called direct or indirect in the zone of the magnetic cell, which is twice as large as the crystal's primitive cell and folds its bands.", "In our tests on oxides of divalent Mn or Ni, the gap in r²SCAN with a U was mostly too narrow, by up to 1.8 eV.", "r²SCAN+U can choose the wrong magnetic order, or give one to a crystal that really has none."], "structure": {"cell": {"a": 10.094, "b": 5.79, "c": 5.903, "beta": 124.93}, "sites": [["Pb", "2a", 0, 0, 0], ["Ni", "2d", 0, 0.5, 0.5], ["Ac", "4i", 0.2474, 0, 0.7354], ["O", "4i", 0.2544, 0, 0.1635], ["O", "8j", 0.0528, 0.2549, 0.309]], "relaxed_in": "r²SCAN+U (U = 2.4 eV on Ni)", "before_relaxation": {"source": "a calculated one from the Alexandria database", "space_group": "C2/m", "cell": {"a": 10.189, "b": 5.839, "c": 5.944, "beta": 124.57}, "sites": [["Pb", "2a", 0, 0, 0], ["Ni", "2d", 0, 0.5, 0.5], ["Ac", "4i", 0.247, 0, 0.7315], ["O", "4i", 0.2537, 0, 0.1558], ["O", "8j", 0.0582, 0.2551, 0.3149]]}}, "values": {"formation_energy_eV_per_atom": -2.476, "energy_above_hull_meV_per_atom": 26, "band_gap_eV": 1.54, "gap_is_direct": true, "least_direct_gap_eV": 1.54, "density_g_per_cm3": 9.58, "volume_Å3_per_atom": 14.14, "magnetic_order": "antiferromagnetic", "kind_of_order_is_decided_in_this_method": true, "net_moment_μB_per_formula_unit": 0.0, "formation_energy_with_spin_orbit_eV_per_atom": -2.449, "band_gap_with_spin_orbit_eV": 1.54, "dimensions_of_bonding": 3, "is_polar": false, "nearest_neighbours_Å": {"Ni–O": 2.06, "Pb–O": 2.16, "Ac–O": 2.49}, "neighbours": {"Pb": "6 O (4 at 2.16 and 2 at 2.17 Å) [PbO₆ octahedron, angles 86 to 94°]", "Ni": "6 O (4 at 2.06 and 2 at 2.11 Å) [NiO₆ octahedron, angles 87 to 93°]", "Ac": "12 O (5 at 2.49 to 2.60 and 7 at 2.96 to 3.42 Å) [distorted AcO₁₂ cuboctahedron]", "O1": "1 Ni at 2.11 Å, 1 Pb at 2.17 Å (Ni–O–Pb 151°) and 3 Ac (1 at 2.49 and 2 at 2.96 Å)", "O2": "1 Ni at 2.06 Å, 1 Pb at 2.16 Å (Ni–O–Pb 156°) and 4 Ac (2 at 2.59 to 2.60 and 2 at 3.24 to 3.32 Å)"}, "shortest_distances_of_other_pairs_Å": {"Ni–Ac": 3.53, "Pb–Ac": 3.56}, "lowest_mixture_of_other_formulas": [{"formula": "AcNiO3", "space_group": "Pm-3m", "share_of_atoms": 0.4, "formation_energy_eV_per_atom": -2.481, "structure_is_from": "the Materials Project"}, {"formula": "Pb2Ac2O7", "space_group": "Fd-3m", "share_of_atoms": 0.33, "formation_energy_eV_per_atom": -2.403, "structure_is_by_analogy": true}, {"formula": "Ac2NiO4", "space_group": "Cmce", "share_of_atoms": 0.14, "formation_energy_eV_per_atom": -3.008, "structure_is_by_analogy": true}, {"formula": "Pb4Ac2O7", "space_group": "P-1", "share_of_atoms": 0.13, "formation_energy_eV_per_atom": -2.278, "structure_is_by_analogy": true}], "energy_above_that_mixture_meV_per_atom": 26}, "notes_on_the_results": {"notes": ["Through its 6 O, Pb shares faces with 8 Ac, and corners with 6 Ni. Through its 6 O, Ni shares faces with 8 Ac, and corners with 6 Pb. Through its 12 O, Ac shares faces with 4 Pb, 4 Ni and 6 Ac, and corners with 12 Ac.", "Occupations of the d shells' natural orbitals, out of 1 for each spin, with U = 2.4 eV on Ni: Ni, majority 1.00 × 3, 0.99, 0.98 and minority 0.99 × 3, 0.15, 0.14."]}, "run_times": {"relaxation_and_ground_state": ["The learned potential PET-OMat, first guess at the structure, which DFT may not use (10 atoms): 7 s on 4 vCPUs (AMD EPYC).", "r²SCAN+U single point, 7 runs: from 14 s (10 atoms, 4×4×4 k-mesh, light settings) to 45 s (20 atoms, 32 k-points, spin-polarised, light settings) on 4 vCPUs (Intel Xeon), summing to 3.9 min.", "r²SCAN+U single point, 4 runs (spin-polarised): from 18 s (20 atoms, 32 k-points, light settings) to 68 s (20 atoms, 150 k-points) on 16 vCPUs (Intel Xeon), summing to 2.6 min.", "r²SCAN+U relaxation, 2 runs (spin-polarised): 50 s (10 atoms, 4×4×4 k-mesh, 8 steps) and 75 s (20 atoms, 36 k-points, 7 steps) on 16 vCPUs (Intel Xeon).", "r²SCAN+U single point with band energies, 3 runs (20 atoms, spin-polarised): from 25 s (24 k-points, bands at 12 k-points) to 1.8 min (150 k-points, bands at 130 k-points) on 16 vCPUs (Intel Xeon), summing to 3.1 min.", "r²SCAN+U+SOC single point with band energies (20 atoms, 24 k-points, bands at 12 k-points): 3.7 min on 16 vCPUs (Intel Xeon).", "Together these used 3.3 vCPU-hours."]}}